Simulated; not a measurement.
{"formula": "YFe2As2", "space_group": "I4/mmm", "property": "Bader charges", "method": {"name": "r²SCAN, with Bader's analysis of the density", "program": "our DFT code", "known_error": "In our tests on over 100 crystals, our DFT code's and VASP's mean charges of an element differed by 0.01 e in the median, and by about 0.3 e at most, in perchlorates, where our DFT code's match a calculation with all the electrons."}, "notes": ["A Bader charge is not an oxidation state: in a salt it's usually smaller, and in an alloy it also counts how the atoms share the space.", "Our own script averages the atoms' charges, and gives any maximum of the density on a bond between two like atoms of a non-metal or metalloid to those atoms.", "Electrons between the atoms, as in an electride, count as an atom's unless the density has a maximum there.", "The remaining notes are on the crystal's structure and ground state.", "r²SCAN puts the magnetic metals Cr, Fe and Co too low in energy beside many of their compounds, so one that has been made can seem unstable, most of all where that element is among its competing phases.", "In square sheets of Fe in tetrahedra, r²SCAN gives moments that are too large, and often a gap. Real crystals with such sheets are mostly metals, with smaller moments or, as in FeSe and LiFeAs, no magnetic order.", "r²SCAN can give a metal moments that are too large, or that the real one lacks, and can choose the wrong order."], "caution": "The crystal's structure or ground state is in some doubt; see the notes after the results.", "structure": {"cell": {"a": 3.767, "c": 12.371}, "sites": [["Y", "2a", 0, 0, 0], ["Fe", "4d", 0, 0.5, 0.25], ["As", "4e", 0, 0, 0.3775]], "relaxed_in": "r²SCAN", "starting_structure": "a calculated one from the Alexandria database"}, "values": {"mean_charges_e": {"Y": 1.72, "Fe": 0.42, "As": -1.28}, "mean_basin_volumes_Å3": {"Y": 15.9, "Fe": 12.6, "As": 23.4}}, "ground_state": {"method": "r²SCAN", "program": "our DFT code", "energy_above_hull_meV_per_atom": 154, "magnetic_order": "antiferromagnetic"}, "notes_on_the_results": {"notes": ["The remaining notes are on the crystal's structure and ground state.", "The crystal's relaxation moved far from the starting structure.", "In its magnetic order, a distortion strains the crystal by up to 0.6% and shifts atoms by up to 0.09 Å, which is averaged out in the structure that is given."]}, "run_times": {"this_property": ["Our DFT code, r²SCAN single point with Bader charges (20 atoms, 288 k-points, spin-polarised): 54 s on 16 vCPUs (AMD EPYC)."]}}